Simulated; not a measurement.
{"formula": "InGeS3", "space_group": "P-31m", "property": "point defect", "of": {"defect": "Cl on S's site"}, "method": {"name": "DD-RSH-CAM supercell at one k-point, with the atoms held where r²SCAN+rVV10 left them after a search in PBEsol, and corrected for its size", "program": "VASP 6.6.1, with our DFT code for the band gap and the permittivities, and pydefect 0.10.1 for the correction", "known_error": "Seventeen donors' levels were 0.19 eV from measured ones on average, but the six deeper than 0.1 eV were 0.4 off and the worst 1.7."}, "notes": ["Charges from +1 to −3 were calculated, in a supercell of 60 atoms whose images lie 10.9 Å apart. There, at one mean-value k-point, away from Γ, VASP relaxed 21 defect structures with PBEsol, and then, with r²SCAN+rVV10, the best at each charge that the defect held. A relaxation stops, often at its first step in the second functional, once it is predicted to gain under 4 meV more in the first or 8 meV in the second, and that gain is counted. One that runs out of steps may have up to 50 meV left. The size correction (after Kumagai and Oba) uses a static permittivity of 5.4 to 15.0 by axis.", "VASP then ran DD-RSH-CAM on four of the defect's structures and on the perfect cell, with the atoms held. Those are the states that were stable in r²SCAN or might become so, and the hybrid hasn't tested any other charge. The valence-band top is the perfect cell's highest level, moved by r²SCAN's step from its k-point to the true top, and the gap of 2.2 eV is DD-RSH-CAM's by our DFT code. DD-RSH-CAM's share of exact exchange falls from 100% at short range to 15% at long range, which is the inverse of the crystal's electronic permittivity, and is half way between at 0.4 Å.", "Only the nearest neighbours are listed, so longer bonds may be left out.", "The remaining notes are on the crystal's structure and ground state.", "The gap in r²SCAN+rVV10 is typically 20 to 30% too narrow, by our tests."], "caution": "Some of these results are doubtful; see the notes after them.", "values": {"host_band_gap_eV": 2.21, "stable_charges": null, "transition_levels": [{"charges": "+1/-1", "above_valence_band_eV": null, "below_conduction_band_eV": null}]}, "structure": {"cell": {"a": 6.298, "c": 6.549}, "sites": [["In", "2c", "1/3", "2/3", 0], ["Ge", "2e", 0, 0, 0.1782], ["S", "6k", 0.3433, 0, 0.2581]], "relaxed_in": "r²SCAN+rVV10", "starting_structure": "a calculated one from the Alexandria database"}, "ground_state": {"method": "r²SCAN+rVV10", "program": "our DFT code", "energy_above_hull_meV_per_atom": 6, "magnetic_order": "none"}, "notes_on_the_results": {"notes": ["As the Fermi level rises through the gap, the defect's charge seems to go from +1 to −1. (+1/−1) isn't settled: at a charge of 0, the study in r²SCAN, with self-interaction taken out, traps its electron, and the hybrid binds it less than that study does, and by under 0.6 eV if at all, on a structure from that study. Whatever that state's energy, the charges +1 and −1 cross 1.76 eV above the valence-band top and 0.45 eV below the conduction-band bottom, so the donor level is at least that deep. The charge of −1 may not be stable at all, since the state at a charge of 0 may lie lower.", "Counting from the valence-band top, the study from r²SCAN+rVV10's energies, in HSE06's gap of 1.9 eV, has (+1/−1) at 1.44 eV. That puts (+1/−1) 0.47 eV below HSE06's conduction-band bottom.", "At a charge of +1, it has 1 Ge at 2.27 Å, where S had 1 Ge at 2.22 Å and 2 In at 2.67 Å (of which 2 In are now 3.01 to 3.09 Å away). At a charge of −1, it has 2 In at 2.68 Å, 2 Ge at 2.72 to 3.22 Å and 1 S at 3.24 Å, where S had 1 Ge at 2.22 Å and 2 In at 2.67 Å, and lies 0.3 Å off the site, and 2 Ge atoms have moved 0.8 to 0.9 Å off their sites.", "These further numbers aren't settled. A state at a charge of 0 isn't counted, since a carrier is bound less than in r²SCAN with its self-interaction taken out. If it is counted, then by DD-RSH-CAM's own states, at +1, 0 and −1, the metastable (+1/0) lies 0.25 eV below the conduction-band bottom.", "The remaining notes are on the crystal's structure and ground state.", "The crystal lies 6 meV per atom above another structure of this formula, one from our own calculations in space group R-3."]}, "run_times": {"this_property": ["Our DFT code, r²SCAN DFPT permittivity and Born charges with their ground state (10 atoms, 81 k-points, further k-points of its own for the field's response): 16 s on 16 vCPUs (AMD EPYC).", "Our DFT code, RPA@r²SCAN dielectric matrix at one q-point with its ground state (10 atoms, 3 k-points, 938 empty bands, 150 eV screening cutoff): 17 s on 16 vCPUs (AMD EPYC).", "Our DFT code, DD-RSH-CAM single point (10 atoms, 81 k-points): 45 s on 16 vCPUs (AMD EPYC).", "Our DFT code, DD-RSH-CAM's screened stand-in single point with band energies (10 atoms, 81 k-points, bands at 1 k-point): 85 s on 16 vCPUs (Intel Xeon).", "Our DFT code, r²SCAN single point, 2 runs (10 atoms): 7 s (4×4×4 k-mesh) and 10 s (192 k-points) on 4 vCPUs (AMD EPYC).", "Our DFT code, r²SCAN single point with band energies, 2 runs (10 atoms, 4×4×4 k-mesh): 9 s (bands at 15 k-points) and 14 s (bands at 63 k-points) on 4 vCPUs (AMD EPYC).", "Our DFT code, HSE06 single point with band energies (10 atoms, 81 k-points, bands at 1 k-point): 60 s on 16 vCPUs (Intel Xeon).", "Our DFT code, r²SCAN single point with band energies (10 atoms, 96 k-points, bands at 4 k-points): 8 s on 4 vCPUs (Intel Xeon).", "Our DFT code, r²SCAN DFPT Γ-point phonons, permittivity and Born charges with their ground state (10 atoms, 81 k-points, further k-points of its own for the field's response): 93 s on 4 vCPUs (Intel Xeon 6975P-C).", "pydefect, finite-size charge corrections, 44 runs: 2 to 4 s each on 4 vCPUs, summing to 1.8 min.", "Its runs, timed or not, include those on the perfect crystal, and the semilocal search for the defect's structures."]}}